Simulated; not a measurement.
{"formula": "Sr2Pd3BiSb4", "space_group": "P-4m2", "property": "plasma frequency and Fermi velocity", "method": {"name": "r²SCAN+rVV10", "program": "The DFT code and BoltzTraP2 26.3.1", "known_error": "In our tests on 28 metals, its plasma frequencies missed the measured ones by 13% in the median and were mostly too high, most of all in the magnets Fe and FeSn, at 1.7 and 2.6 times the measured."}, "notes": ["BoltzTraP2 interpolated the bands from 3696 irreducible k-points. The sums over the Fermi surface are at 300 K, without spin–orbit coupling. The plasma frequency is Drude's, unscreened. All electrons are taken to have one mean free path λ, which isn't calculated. Correlations that make electrons heavier are left out."], "values": {"plasma_frequency_eV": 2.79, "rms_fermi_velocity_1e5_m_per_s": 4.28, "resistivity_times_mean_free_path_1e-16_ohm_m2": 30.9, "lowest_plasma_frequency_eV": 1.8, "highest_plasma_frequency_eV": 3.17, "resistivity_times_mean_free_path_along_best_axis_1e-16_ohm_m2": 25.5, "resistivity_times_mean_free_path_along_worst_axis_1e-16_ohm_m2": 53.7}, "structure": {"cell": {"a": 4.638, "c": 11.884}, "sites": [["Sr", "2g", 0, 0.5, 0.2676], ["Pd", "1a", 0, 0, 0], ["Pd", "2g", 0, 0.5, 0.6167], ["Bi", "1b", 0.5, 0.5, 0], ["Sb", "1c", 0.5, 0.5, 0.5], ["Sb", "1d", 0, 0, 0.5], ["Sb", "2g", 0, 0.5, 0.8381]], "relaxed_in": "r²SCAN+rVV10", "starting_structure": "a calculated one from the Alexandria database"}, "ground_state": {"method": "r²SCAN+rVV10", "program": "dft", "energy_above_hull_meV_per_atom": 112, "magnetic_order": "none"}, "notes_on_the_results": {"notes": ["The plasma frequency is 3.17 eV in the ab plane and 1.80 along c, with a root mean square of 2.79. On their own k-mesh, these sums have 0.41 states per eV and atom at the Fermi level.", "The resistivity times λ is 25.5 × 10⁻¹⁶ Ω m² in the ab plane and 53.7 along c, with a harmonic mean of 30.9."]}, "run_times": {"this_property": ["r²SCAN+rVV10 single point with band energies, 13 runs (10 atoms, 196 k-points): from 15 s (bands at 40 k-points) to 2.6 min (bands at 1,232 k-points) on 16 vCPUs, summing to 12 min.", "BoltzTraP2, band interpolation and Boltzmann transport, 5 runs (10 atoms): from 4 s (4 bands, 40 irreducible k-points) to 17 s (6 bands, 1,350 irreducible k-points) on 4 vCPUs (AMD EPYC), summing to 37 s.", "BoltzTraP2, band interpolation and Boltzmann transport (10 atoms, 6 bands, 3,696 irreducible k-points): 94 s on 32 vCPUs (AMD EPYC).", "Together these used 4.2 vCPU-hours."]}}